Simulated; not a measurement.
{"formula": "ZrP2O7", "space_group": "Pnnm", "property": "point defect", "of": {"defect": "Al on Zr's site"}, "method": {"name": "HSE06 supercell at one k-point, with the atoms held where r²SCAN left them after a search in PBEsol, and corrected for its size", "program": "VASP 6.6.1, with our DFT code for the band gap and the permittivities, and pydefect 0.10.1 for the correction", "known_error": "Only two deep acceptors' levels were checked, which were 0.06 and 0.13 eV deeper than measured; it binds localised holes less deeply than our study in r²SCAN, by up to 2 eV in the widest gaps."}, "notes": ["Charges from +1 to −1 were calculated, in a supercell of 80 atoms whose images lie 10.9 Å apart. There, at one mean-value k-point, away from Γ, VASP relaxed nine defect structures with PBEsol, and then, with r²SCAN, the best at each charge that the defect held. A relaxation stops, often at its first step in the second functional, once it is predicted to gain under 4 meV more in the first or 8 meV in the second, and that gain is counted. One that runs out of steps may have up to 50 meV left. The size correction (after Kumagai and Oba) uses a static permittivity of 7.8 to 8.3 by axis.", "Only the nearest neighbours are listed, so longer bonds may be left out.", "The remaining notes are on the crystal's structure and ground state.", "A real form can lie above another if it is made at high pressure or temperature. DFT can also misrank two forms, as r²SCAN puts rutile above anatase, and hcp Co above bcc.", "The gap in r²SCAN is typically 20 to 30% too narrow, by our tests."], "caution": "Some of these results are doubtful; see the notes after them.", "values": {"host_band_gap_eV": 6.07, "stable_charges": [0, -1], "further_charges_may_be_stable": true, "transition_levels": [{"charges": "0/-1", "above_valence_band_eV": 0.89, "below_conduction_band_eV": 5.18}]}, "structure": {"cell": {"a": 6.797, "b": 8.482, "c": 5.442}, "sites": [["Zr", "2a", 0, 0, 0], ["P", "4g", 0.1889, 0.3932, 0], ["O", "2c", 0, 0.5, 0], ["O", "4g", 0.1189, 0.2242, 0], ["O", "8h", 0.198, 0.933, 0.2691]], "relaxed_in": "r²SCAN", "starting_structure": "a measured one from the Crystallography Open Database"}, "ground_state": {"method": "r²SCAN", "program": "our DFT code", "energy_above_hull_meV_per_atom": 19, "magnetic_order": "none"}, "notes_on_the_results": {"notes": ["The perfect crystal gains by a distortion that a defect or a carrier set off in another calculation, so it is probably unstable at 0 K, and these numbers are for the undistorted form.", "VASP then ran HSE06 on two of the defect's structures and on the perfect cell, with the atoms held. Those are the states that were stable in r²SCAN or might become so, and the hybrid hasn't tested any other charge. The valence-band top is the perfect cell's highest level, moved by r²SCAN's step from its k-point to the true top, and the gap of 6.1 eV is HSE06's by our DFT code.", "As the Fermi level rises through the gap, the defect's charge goes from 0 to −1. (0/−1) lies 0.89 eV above the valence-band top and 5.18 eV below the conduction-band bottom. No positive state was found to be stable in the gap (but no starting structure put a second hole into the first one's distortion).", "Counting from the valence-band top, the study from r²SCAN's energies, in the same gap, has (0/−1) at 1.95 eV. That study's energy at a charge of 0 isn't plain r²SCAN's, whose self-interaction tends to spread a carrier. The trapped hole's energy is taken from its orbital, as calculated in the same structure without that carrier.", "At a charge of −1, it has 6 O at 1.93 Å, where Zr had 6 O at 2.07 Å. At a charge of 0, with one unpaired electron and 69% of the atoms' spin on one O, it has 5 O at 1.81 to 1.90 Å, where Zr had 6 O at 2.07 Å (of which 1 O is now 2.38 Å away).", "With self-interaction taken out, the study in r²SCAN traps a hole 1.95 eV from the valence-band top, at a charge of 0. Methods can differ by half an eV or more on such a carrier, even on one structure.", "HSE06 often makes so wide a gap too narrow, by a few tenths of an eV or, in the widest, by over 2 eV, so levels may lie further from one edge or both than is given, and one just inside the true gap may be missed.", "The remaining notes are on the crystal's structure and ground state.", "Its volume ends 6% larger than in the measured structure from which it began, which is beyond the usual error.", "The crystal lies 19 meV per atom above another structure of this formula, one built by analogy with a form of HfP₂O₇, in space group P2_1/c."]}, "run_times": {"this_property": ["Our DFT code, r²SCAN single point (20 atoms, 36 k-points): 9 s on 4 vCPUs (Intel Xeon).", "Our DFT code, HSE06 single point with band energies (20 atoms, 24 k-points, bands at 3 k-points): 65 s on 16 vCPUs (Intel Xeon).", "Our DFT code, r²SCAN single point with band energies (20 atoms, 90 k-points, bands at 4 k-points): 20 s on 4 vCPUs (Intel Xeon).", "Our DFT code, r²SCAN DFPT Γ-point phonons, permittivity and Born charges with their ground state (20 atoms, 36 k-points, further k-points of its own for the field's response): 35 s on 16 vCPUs (AMD EPYC).", "pydefect, finite-size charge corrections, 17 runs: 2 to 4 s each on 4 vCPUs (AMD EPYC), summing to 52 s.", "Its runs, timed or not, include those on the perfect crystal, and the semilocal search for the defect's structures."]}}